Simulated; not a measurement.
{"formula": "Sn4P3", "space_group": "R-3m", "property": "phonon spectrum", "method": {"name": "harmonic phonons by finite displacements in r²SCAN", "program": "The DFT code for the forces and phonopy 4.13 for the interpolation, with our own scripts for the force constants and sums", "known_error": "In our tests on crystals that r²SCAN makes metals without moments, the entropy at 298 K was typically 2% from the measured one and at worst 13% too low (13 crystals), the highest optical frequency at Γ, without any longitudinal shift, typically 4% and at worst 14% (14), and the zone's boundary wasn't tested."}, "notes": ["The force constants are from frozen waves at 4 distinct wavevectors, on a superlattice that is at least 7 Å across. The softest waves were calculated again with more k-points.", "The electrons are smeared by 0.15 eV, which weakens any anomaly that comes from the Fermi surface.", "On a superlattice under 10 Å across the displacements may be off by 5% or more, since it has few of the long waves on which they rest.", "The sums over the modes are given whether or not the crystal survives to each temperature, and leave out anharmonicity, thermal expansion and the electrons' part.", "The k-points can move a metal's low modes far: in our tests a denser mesh raised one by half in one metal, and made a large imaginary one real in another.", "An instability that the Fermi surface causes between the calculated wavevectors could be missed, as could a weak one to a uniform strain.", "The Debye temperature is that of a Debye spectrum with the same mean frequency, and can lie far from the usual one, which rests on the sound waves.", "The dispersion's lines are in the reciprocal axes of the conventional cell, and run from Γ up to the wave that doubles the primitive cell. A point with * is interpolated, which is least sure for the lowest branches, and can make a real mode imaginary. On a superlattice under 10 Å across, a low mode with * can be off by half or more, as one was in our test of HfVGe.", "Wavevectors q are in the reciprocal axes of the conventional cell.", "The values leave out spin–orbit coupling.", "The remaining notes are on the crystal's structure and ground state.", "r²SCAN puts grey tin, the reference for Sn, about 0.1 eV per atom too far below white tin, the metal (against the real difference in Mehl et al., arXiv:2010.07168). So a metal's formation energy can be about 0.1 eV too high for each Sn atom, as our fit to measured intermetallics also finds, with a wide scatter. That changes its energy above the hull only where elemental Sn is a competing phase."], "structure": {"cell": {"a": 3.987, "c": 35.571}, "sites": [["Sn", "6c", 0, 0, 0.1334], ["Sn", "6c", 0, 0, 0.2898], ["P", "3a", 0, 0, 0], ["P", "6c", 0, 0, 0.4289]], "relaxed_in": "r²SCAN", "starting_structure": "a calculated one from the Materials Project"}, "values": {"has_imaginary_modes": false, "highest_frequency_cm-1": 255, "optical_frequencies_at_gamma_cm-1": [43, 43, 59, 59, 84, 85, 85, 94, 148, 164, 164, 170, 214, 214, 230, 237, 237, 249], "frequencies_at_zone_boundary_cm-1": {"q = (0, 0, 3/2)": [21, 21, 44, 44, 45, 57, 64, 64, 83, 83, 114, 142, 168, 168, 198, 217, 217, 226, 234, 234, 244], "q = (1/2, 0, 1/2)": [57, 63, 76, 79, 82, 90, 90, 92, 93, 105, 117, 144, 204, 210, 222, 230, 231, 239, 241, 252, 255], "q = (0, 1/2, 1)": [57, 68, 73, 82, 85, 85, 86, 90, 92, 107, 119, 143, 198, 207, 217, 227, 232, 239, 239, 251, 254]}, "dispersion_cm-1": {"(ζ, 0, 0)": {"ζ = 0": [0, 0, 0, 43, 43, 59, 59, 84, 85, 85, 94, 148, 164, 164, 170, 214, 214, 230, 237, 237, 249], "ζ = 3/8*": [61, 65, 71, 76, 80, 82, 87, 91, 98, 103, 114, 135, 204, 209, 221, 226, 228, 233, 235, 247, 250], "ζ = 3/4*": [57, 60, 64, 70, 72, 76, 77, 84, 95, 102, 108, 123, 196, 199, 209, 223, 226, 230, 232, 235, 242], "ζ = 9/8*": [37, 40, 49, 56, 61, 62, 68, 77, 81, 86, 108, 137, 177, 180, 193, 219, 221, 227, 232, 237, 240], "ζ = 3/2": [57, 68, 73, 82, 85, 85, 86, 90, 92, 107, 119, 143, 198, 207, 217, 227, 232, 239, 239, 251, 254]}, "(ζ, ζ, 0)": {"ζ = 0": [0, 0, 0, 43, 43, 59, 59, 84, 85, 85, 94, 148, 164, 164, 170, 214, 214, 230, 237, 237, 249], "ζ = 1/6*": [60, 63, 70, 73, 76, 79, 82, 94, 100, 100, 106, 118, 200, 205, 213, 224, 228, 229, 230, 239, 243], "ζ = 1/4*": [71, 74, 76, 80, 89, 90, 90, 96, 97, 110, 112, 122, 209, 219, 221, 224, 232, 236, 241, 247, 249], "ζ = 1/3*": [74, 75, 78, 85, 91, 94, 95, 105, 105, 109, 110, 117, 208, 219, 219, 232, 232, 245, 246, 247, 247], "ζ = 1/2": [57, 68, 73, 82, 85, 85, 86, 90, 92, 107, 119, 143, 198, 207, 217, 227, 232, 239, 239, 251, 254]}, "(0, 0, ζ)": {"ζ = 0": [0, 0, 0, 43, 43, 59, 59, 84, 85, 85, 94, 148, 164, 164, 170, 214, 214, 230, 237, 237, 249], "ζ = 3/8*": [9, 9, 13, 43, 43, 60, 60, 80, 85, 85, 98, 147, 165, 165, 174, 215, 215, 230, 236, 236, 248], "ζ = 3/4*": [16, 16, 26, 43, 43, 62, 62, 72, 84, 84, 105, 145, 166, 166, 183, 216, 216, 230, 235, 235, 246], "ζ = 9/8*": [20, 20, 38, 43, 43, 63, 64, 64, 83, 83, 111, 143, 168, 168, 193, 217, 217, 228, 234, 234, 244], "ζ = 3/2": [21, 21, 44, 44, 45, 57, 64, 64, 83, 83, 114, 142, 168, 168, 198, 217, 217, 226, 234, 234, 244]}}, "density_of_states": {"bin_width_cm-1": 20, "percent_of_modes": [0, 1, 3, 19, 20, 10, 4, 1, 1, 2, 10, 20, 9]}, "mean_frequency_cm-1": 146, "mean_frequency_by_element_cm-1": {"Sn": 96, "P": 214}, "debye_temperature_of_the_mean_frequency_K": 280, "widest_gap_cm-1": 16, "branch_groups": [{"branches": 12, "range_cm-1": [0, 148], "kinetic_energy_percent": {"Sn": 94}}, {"branches": 9, "range_cm-1": [164, 255], "kinetic_energy_percent": {"P": 91}}], "zero_point_energy_meV_per_atom": 27.2, "vibrational_free_energy_meV_per_atom": {"50 K": 26, "100 K": 21, "200 K": -1, "298 K": -35, "600 K": -182, "1000 K": -437}, "vibrational_entropy_J_per_K_mol_atoms": {"50 K": 5.1, "100 K": 14.4, "200 K": 28.4, "298 K": 37.6, "600 K": 54.6, "1000 K": 67.2}, "isochoric_heat_capacity_J_per_K_mol_atoms": {"50 K": 9.5, "100 K": 17.2, "200 K": 22.4, "298 K": 23.7, "600 K": 24.6, "1000 K": 24.8}, "isochoric_specific_heat_at_298_K_J_per_g_K": 0.293, "mean_on_site_force_constant_N_per_m": {"Sn": 75, "P": 87}, "rms_displacement_along_one_axis_at_298_K_Å": {"Sn": 0.099, "P": 0.092}, "rms_displacement_along_one_axis_at_0_K_Å": {"Sn": 0.041, "P": 0.053}, "rms_displacement_by_axis_at_298_K_Å": {"Sn": {"c": 0.097, "perpendicular to c": 0.099}, "P": {"c": 0.097, "perpendicular to c": 0.09}}}, "ground_state": {"method": "r²SCAN", "program": "dft", "energy_above_hull_meV_per_atom": 35, "magnetic_order": "none"}, "notes_on_the_results": {"notes": ["The zone's boundary is listed only where a wave doubles the cell. The softest mode there has 94% of its kinetic energy on Sn, and moves the atoms mostly perpendicular to c. Sn moves furthest."]}, "run_times": {"this_property": ["r²SCAN single point (7 atoms, 784 k-points): 10 s on 4 vCPUs (AMD EPYC).", "r²SCAN single point, 33 runs: from 14 s (7 atoms, 2,704 k-points) to 3.6 min (14 atoms, 1,352 k-points) on 16 vCPUs (Intel Xeon), summing to 35 min.", "phonopy, phonon spectrum and thermal properties from given force constants (7 atoms): 1 s on 4 vCPUs (Intel Xeon).", "phonopy, phonon density of states from given force constants (7 atoms): 1 s on 4 vCPUs (Intel Xeon).", "phonopy, phonon dispersion from given force constants (7 atoms): 2 s on 4 vCPUs (Intel Xeon).", "Together these used 9.3 vCPU-hours."]}}